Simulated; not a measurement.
{"formula": "SrNiZn", "space_group": "P-6m2", "property": "orbital make-up of the electronic states", "method": {"name": "r²SCAN, with Löwdin's projections of the states", "program": "our DFT code", "known_error": "In our tests on 61 crystals, our DFT code and VASP agreed within 0.05 eV on a centre and 1 point on a share nine times in ten, but another choice of orbitals often changes a share by 10 to 60% of itself, and typically moves a centre by 0.1 eV, or by 0.3 for an early metal's d and 0.7 for a metal's p."}, "notes": ["Our DFT code projects the states on free atoms' orbitals, made orthogonal by Löwdin's method, and our own script averages over energy, so counts and shares are approximate.", "A shell's centre is the mean energy of the middle 80% of its filled states, over all its element's atoms, and its marks are the means around their 10% and 90% points. Its count includes its share of the bonds, so a formally empty shell has one too.", "In our tests against measurement (in arXiv:1505.05245 and arXiv:2007.11150), r²SCAN put the d states of Zn and Cd 1.6 to 3.2 eV too high.", "Energies are from the Fermi level, and states are counted down to −12 eV, or −17 for Zn 3d. A shell may have gaps between its marks, so its centre is a mean and needn't be a level. Weight in a distant band can pull a mark far out, and the centre too.", "Densities of states are of both spins, and are converged to about 5%, except beside narrow peaks and in dips. Those at the Fermi level are averaged over about 0.1 eV, so beside a steep edge they take in its tail.", "The empty d shell of Sr is projected on for the shares, and not for the counts.", "The d shell of Sr is wide enough to take in part of the neighbours' states, so its weight at the Fermi level can be too high."], "caution": "Some of these results are doubtful; see the notes after them.", "values": {"filled_shells": {"Ni 3d": {"electrons_per_atom": 9.2, "centre_eV": -1.39, "lower_mark_eV": -2.0, "upper_mark_eV": -0.9}, "Zn 3d": {"electrons_per_atom": 10.0, "centre_eV": -7.35, "lower_mark_eV": -7.4, "upper_mark_eV": -7.3}}, "states_at_the_fermi_level_per_eV_per_atom": 0.48, "mean_states_per_eV_per_atom_in_ranges_from_the_fermi_level": {"−1.5 to 0 eV": 1.55, "−0.3 to 0 eV": 0.4, "0 to 0.3 eV": 0.56, "0 to 1.5 eV": 0.71}, "shares_at_the_fermi_level_percent": {"Ni 3d": 28, "Sr 4d": 27, "Zn 3d": 1, "the rest": 44}, "states_at_the_fermi_level_per_eV_per_atom_of_its_element": {"Sr 4d": 0.4, "Ni 3d": 0.4, "Zn 3d": 0.009}}, "structure": {"cell": {"a": 4.177, "c": 4.416}, "sites": [["Sr", "1a", 0, 0, 0], ["Ni", "1d", "1/3", "2/3", 0.5], ["Zn", "1f", "2/3", "1/3", 0.5]], "relaxed_in": "r²SCAN", "starting_structure": "a calculated one from the Alexandria database"}, "ground_state": {"method": "r²SCAN", "program": "our DFT code", "energy_above_hull_meV_per_atom": 76, "magnetic_order": "none"}, "notes_on_the_results": {"notes": ["Within 1.5 eV of the Fermi level the density of states, per eV and atom and averaged over about 0.1 eV, is highest (5.81) at −1.20 eV. It stays above half of that from −1.38 to −1.12 eV. Within 1.5 eV of the Fermi level it is lowest (0.37) at −0.25 eV.", "The rest of the states lies in shells that aren't named, such as most elements' outer s, or in no orbital, as between the atoms. At the Fermi level it is so large that the named shells are a poor description. Most metals' empty p shells aren't projected on, so their neighbours' counts and shares take in part of that weight."]}, "run_times": {"this_property": ["Our DFT code, r²SCAN single point with density of states, 2 runs (3 atoms, 800 k-points, 4,860-point k-mesh for the density of states): 24 to 25 s each on 4 vCPUs (Intel Xeon).", "Of these, the runs added for the analysis of the shells (methods run: r²SCAN) used 96 vCPU-seconds.", "Of these, the runs added for the analysis of the Fermi level (methods run: r²SCAN) used 1.7 vCPU-minutes.", "A calculation may also rest on runs that weren't added for it."]}}